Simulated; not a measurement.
{"material": "amorphous SiO₂/largely crystalline HfO₂ with an oxide layer of 50% Dy and 50% Po", "family": "dipole layers between amorphous silica and largely crystalline hafnia", "design": {"dopant": "Dy", "codopant": "Po", "share": 50}, "added_cations_1e14_per_cm2": {"Dy": 3.63, "Po": 3.63}, "method": "Learned potentials made this structure. NEP89 quenched the two films, and PET-MAD relaxed them, and then, with every mass set to 25 u, melted the middle of the stack at 5000 K, held it at 3200 K for 4.5 ps, cooled it to 1400 K in 9 ps and then to 100 K, and relaxed it. r²SCAN in our DFT code at 500 eV (PAW, Γ point, dipole correction) then relaxed it for up to 12 steps, towards 0.12 eV/Å. Atoms tagged 0 stayed where the potentials put them, and those tagged 2 moved as one body. The undoped stacks' and crystalline oxides' values were calculated beforehand in our DFT code, with the same PAW files. A threshold shift is the vacuum step of a blank, which is the same stack with a layer of HfO₂, less this stack's. The learned potential is poor for open 4f shells, so it melted Y in place of Dy, and only the DFT relaxation tells the two apart. There Dy is trivalent, with its 4f electrons held in the core, so their levels are left out of the gap.", "check_against_measurements": "This method missed its check: for six elements, differences between mean shifts were 0.32 V off, where 0.25 was allowed and predicting no change gives 0.44. That supports a large change's direction, and not its size. The other quantities are unchecked. Measured with Dy alone, in other stacks: about −0.25 V from a 1 nm cap, of which an unknown share reached the interface (Van Elshocht et al., Journal of Vacuum Science and Technology B 27, 209, 2009). No measured shift was compared for Po.", "limits": "There is no silicon channel, gate metal or fixed charge, and the layer was put at the interface by hand. The potentials have no explicit long-range electrostatics. PET-MAD's energies favour large dipoles more than r²SCAN's do, so it probably exaggerates differences between layers. The slab's free faces can set its gap. The melt's height is fixed by an assumed volume for each oxide, which the added thickness mostly repeats.", "note": "This is one small glass. Its step scatters from glass to glass by 0.6 to 1.2 V, depending on the layer, so only the mean of many is a prediction. A state's shares are as our DFT code divides it among the atoms, and another division would give other shares.", "caution": "Some of these results are doubtful; see the notes after them.", "zero_of_the_shifts": "The blank only adds HfO₂ to HfO₂, which should shift nothing, yet its vacuum step lies 0.26 ± 0.05 V from that of the stack with no layer, for an unknown cause. So the zero of these shifts is unsure by about that much, and those from the blank were mostly more negative than the measured ones.", "threshold_shift_of_all_cells_V": {"mean": -0.681, "standard_error": 0.073, "cells": 126, "mean_from_the_stack_with_no_layer": -0.402}, "r2SCAN": {"vacuum_step_hafnia_less_silica_eV": -1.608, "slab_gap_eV": 3.444, "highest_filled_state_shares": {"O": 0.96, "Si": 0.04, "Hf": 0.0, "Po": 0.0, "Dy": 0.0}, "lowest_empty_state_shares": {"O": 0.46, "Si": 0.0, "Hf": 0.11, "Po": 0.42, "Dy": 0.0}, "threshold_shift_V": -0.214, "largest_force_left_eV_per_angstrom": 0.115, "dopants": {"Dy": {"effective_coordination_number": 5.39, "oxygen_bond_angstrom": 2.268, "share_of_its_oxygens_on_Si": 0.37, "share_of_its_oxygens_on_Hf": 0.58}, "Po": {"effective_coordination_number": 3.79, "oxygen_bond_angstrom": 2.094, "share_of_its_oxygens_on_Si": 0.25, "share_of_its_oxygens_on_Hf": 0.69}}, "Si_O_Si_bridges": 43, "oxygens_on_one_Si": 11, "O_O_bonds": 0}, "structure_from_the_learned_potentials": {"cell_angstrom": [10.5, 10.5, 29.0], "elements": "O O Si O O O O O O Si Si Si Si O O Si O Si O O O Si Si O O Si O O Si O O O O Si O Si Si O O Si O O O O O O O O Si O O O Si O O O O Si Si Si Si O Si Si O O O O O Si O O Hf O O Hf O Hf Hf O O O Hf Hf O O Hf O Hf O Hf O O O Hf O Hf O O O O O Hf O O O O O O O O O O O O O O O O Hf O O Hf Hf O O O Hf O O Hf Hf O O O Hf O O Hf Hf O Hf Hf Hf O O O O Po O O Po O Po Dy Dy O O Po O Dy O O O O Dy", "tags": "1100100101001000111011101110101010011110011010010110010101100001001110102121212121212111222222121111122122221112111121111112112222112222122121221111111111111111111111", "positions_angstrom": [[7.454, 8.348, 13.854], [4.242, 8.653, 9.627], [0.344, 5.976, 5.961], [9.718, 9.804, 5.15], [3.906, 4.227, 12.759], [4.152, 6.838, 7.648], [7.251, 0.693, 5.034], [5.282, 6.679, 13.965], [0.529, 8.757, 7.268], [4.326, 2.907, 11.96], [0.458, 9.596, 8.64], [3.5, 6.407, 6.221], [7.332, 3.571, 15.856], [6.832, 5.11, 6.511], [0.654, 3.058, 7.692], [5.507, 4.121, 6.379], [4.465, 3.108, 10.367], [8.229, 9.026, 10.173], [7.81, 5.622, 8.813], [6.113, 8.684, 7.653], [1.518, 1.985, 10.218], [5.64, 3.802, 9.456], [7.461, 5.899, 10.453], [4.323, 5.068, 5.764], [8.561, 9.504, 11.684], [8.273, 9.64, 13.231], [7.516, 2.873, 14.399], [5.189, 3.599, 7.887], [0.455, 2.082, 8.994], [5.562, 2.706, 5.507], [6.267, 2.743, 16.736], [8.28, 10.356, 7.237], [5.655, 2.208, 12.599], [6.818, 10.139, 7.92], [4.544, 0.043, 5.117], [1.524, 2.039, 11.847], [7.2, 2.02, 13.102], [7.277, 0.412, 13.438], [9.618, 9.174, 9.4], [5.759, 1.071, 5.671], [3.595, 9.379, 7.268], [2.988, 8.984, 11.887], [6.995, 2.933, 9.681], [9.48, 6.137, 6.89], [8.562, 4.696, 10.908], [8.721, 3.647, 7.241], [3.735, 7.748, 5.259], [1.673, 9.242, 9.62], [0.486, 8.895, 5.634], [9.55, 2.419, 9.704], [7.697, 7.536, 10.199], [1.92, 6.02, 6.438], [4.563, 8.34, 8.072], [6.683, 0.061, 16.404], [1.916, 9.595, 5.189], [5.566, 8.182, 11.986], [0.292, 7.362, 5.064], [2.777, 8.371, 10.343], [8.372, 3.144, 10.531], [8.717, 0.44, 5.766], [3.476, 9.358, 5.64], [0.119, 4.393, 5.482], [10.071, 3.192, 6.476], [6.47, 7.292, 13.068], [9.642, 1.796, 5.764], [0.574, 0.648, 8.264], [2.554, 6.824, 10.542], [0.725, 0.858, 12.671], [8.23, 2.3, 11.919], [8.234, 5.179, 7.378], [5.855, 5.262, 10.228], [5.866, 0.78, 7.267], [6.603, 5.889, 22.44], [6.601, 3.179, 19.422], [4.855, 7.002, 22.149], [2.82, 2.566, 17.002], [6.602, 4.516, 23.912], [1.95, 7.906, 17.513], [1.356, 3.225, 23.54], [6.666, 5.673, 20.339], [3.105, 4.516, 23.91], [1.324, 8.172, 15.525], [8.355, 8.476, 23.536], [9.886, 5.303, 16.877], [1.357, 9.731, 21.953], [9.647, 3.006, 19.38], [8.256, 4.303, 19.877], [2.152, 6.325, 13.62], [3.103, 5.889, 22.437], [3.104, 9.766, 23.912], [10.104, 0.642, 22.436], [10.104, 4.519, 23.912], [3.105, 2.075, 23.966], [6.605, 7.325, 23.964], [1.447, 10.297, 19.606], [1.356, 4.48, 21.956], [4.834, 9.79, 16.223], [0.808, 3.712, 17.346], [6.556, 0.478, 20.245], [6.433, 7.874, 16.787], [8.843, 3.458, 16.58], [8.353, 4.48, 21.957], [8.355, 3.225, 23.539], [10.074, 0.172, 20.322], [10.105, 2.077, 23.964], [3.104, 7.325, 23.962], [4.855, 1.754, 22.149], [10.105, 7.328, 23.964], [4.528, 9.723, 14.203], [9.952, 0.621, 16.123], [6.326, 8.414, 19.858], [8.353, 9.73, 21.952], [2.884, 8.663, 19.279], [1.45, 2.252, 15.273], [3.111, 5.551, 20.267], [8.376, 0.771, 18.296], [8.354, 7.005, 22.148], [8.397, 5.57, 18.289], [1.042, 6.142, 18.035], [4.628, 9.534, 19.894], [9.447, 7.107, 16.013], [7.195, 6.2, 12.178], [6.452, 1.395, 18.147], [6.604, 0.64, 22.439], [0.71, 9.292, 18.044], [3.572, 0.87, 16.266], [10.104, 9.768, 23.905], [1.356, 8.476, 23.536], [4.854, 9.727, 21.955], [1.356, 1.757, 22.149], [8.238, 9.863, 19.845], [10.095, 2.044, 17.642], [4.855, 4.478, 21.954], [6.605, 2.075, 23.965], [6.605, 9.766, 23.911], [4.855, 8.473, 23.538], [3.201, 0.492, 20.382], [8.354, 1.756, 22.148], [3.104, 0.64, 22.44], [4.922, 4.486, 19.676], [1.354, 7.005, 22.147], [6.914, 7.037, 18.524], [10.104, 5.891, 22.44], [4.855, 3.224, 23.538], [1.418, 1.392, 18.314], [1.142, 3.463, 12.39], [7.14, 10.086, 9.525], [9.575, 9.594, 14.185], [1.31, 4.616, 19.628], [3.773, 8.077, 16.671], [0.231, 5.189, 15.006], [4.706, 10.046, 12.283], [3.457, 4.178, 15.955], [0.252, 7.091, 14.218], [4.972, 6.003, 16.035], [2.045, 4.144, 14.194], [5.224, 5.81, 18.236], [4.948, 0.021, 18.229], [0.96, 0.34, 14.717], [10.125, 5.574, 20.349], [3.792, 6.335, 12.213], [3.166, 1.742, 12.21], [3.802, 3.183, 18.671], [6.923, 5.099, 15.766], [8.512, 8.443, 18.505], [8.446, 9.2, 16.424]]}, "structure_after_r2SCAN": {"cell_angstrom": [10.5, 10.5, 29.0], "elements": "O O Si O O O O O O Si Si Si Si O O Si O Si O O O Si Si O O Si O O Si O O O O Si O Si Si O O Si O O O O O O O O Si O O O Si O O O O Si Si Si Si O Si Si O O O O O Si O O Hf O O Hf O Hf Hf O O O Hf Hf O O Hf O Hf O Hf O O O Hf O Hf O O O O O Hf O O O O O O O O O O O O O O O O Hf O O Hf Hf O O O Hf O O Hf Hf O O O Hf O O Hf Hf O Hf Hf Hf O O O O Po O O Po O Po Dy Dy O O Po O Dy O O O O Dy", "tags": "1100100101001000111011101110101010011110011010010110010101100001001110102121212121212111222222121111122122221112111121111112112222112222122121221111111111111111111111", "positions_angstrom": [[7.557, 8.316, 13.83], [4.245, 8.66, 9.629], [0.344, 5.976, 5.961], [9.718, 9.804, 5.15], [4.01, 4.173, 12.779], [4.152, 6.838, 7.648], [7.251, 0.693, 5.034], [5.309, 6.76, 13.978], [0.529, 8.757, 7.268], [4.383, 2.85, 11.967], [0.458, 9.596, 8.64], [3.5, 6.407, 6.221], [7.428, 3.604, 15.809], [6.832, 5.11, 6.511], [0.654, 3.058, 7.692], [5.507, 4.121, 6.379], [4.493, 3.06, 10.374], [8.238, 9.013, 10.167], [7.797, 5.625, 8.808], [6.113, 8.684, 7.653], [1.522, 1.968, 10.228], [5.642, 3.772, 9.447], [7.442, 5.881, 10.445], [4.323, 5.068, 5.764], [8.618, 9.498, 11.666], [8.378, 9.616, 13.223], [7.57, 2.879, 14.359], [5.189, 3.599, 7.887], [0.47, 2.081, 8.993], [5.562, 2.706, 5.507], [6.402, 2.771, 16.732], [8.28, 10.356, 7.237], [5.711, 2.123, 12.587], [6.818, 10.139, 7.92], [4.544, 0.043, 5.117], [1.565, 2.013, 11.857], [7.265, 1.979, 13.094], [7.391, 0.388, 13.463], [9.609, 9.158, 9.371], [5.759, 1.071, 5.671], [3.595, 9.379, 7.268], [3.02, 9.064, 11.885], [6.996, 2.906, 9.67], [9.48, 6.137, 6.89], [8.534, 4.672, 10.888], [8.721, 3.647, 7.241], [3.735, 7.748, 5.259], [1.656, 9.214, 9.635], [0.486, 8.895, 5.634], [9.56, 2.419, 9.686], [7.715, 7.518, 10.234], [1.92, 6.02, 6.438], [4.563, 8.34, 8.072], [6.736, 0.069, 16.395], [1.916, 9.595, 5.189], [5.636, 8.223, 11.983], [0.292, 7.362, 5.064], [2.789, 8.389, 10.372], [8.375, 3.119, 10.51], [8.717, 0.44, 5.766], [3.476, 9.358, 5.64], [0.119, 4.393, 5.482], [10.071, 3.192, 6.476], [6.513, 7.309, 13.069], [9.642, 1.796, 5.764], [0.574, 0.648, 8.264], [2.603, 6.843, 10.609], [0.789, 0.848, 12.717], [8.268, 2.264, 11.891], [8.234, 5.179, 7.378], [5.834, 5.239, 10.208], [5.866, 0.78, 7.267], [6.658, 5.903, 22.429], [6.646, 3.21, 19.407], [4.91, 7.017, 22.138], [2.869, 2.6, 17.005], [6.657, 4.53, 23.901], [2.075, 7.926, 17.547], [1.411, 3.24, 23.529], [6.728, 5.708, 20.324], [3.16, 4.531, 23.9], [1.501, 8.23, 15.526], [8.41, 8.49, 23.525], [9.981, 5.376, 16.87], [1.412, 9.745, 21.942], [9.672, 3.025, 19.343], [8.314, 4.343, 19.867], [2.325, 6.318, 13.604], [3.158, 5.903, 22.426], [3.159, 9.78, 23.901], [10.16, 0.657, 22.425], [10.159, 4.533, 23.902], [3.16, 2.09, 23.956], [6.66, 7.34, 23.954], [1.509, 10.325, 19.593], [1.411, 4.494, 21.945], [4.893, 9.828, 16.201], [0.888, 3.77, 17.41], [6.618, 0.503, 20.231], [6.548, 7.874, 16.762], [8.958, 3.517, 16.496], [8.408, 4.495, 21.946], [8.41, 3.239, 23.529], [10.139, 0.181, 20.304], [10.16, 2.091, 23.953], [3.159, 7.339, 23.952], [4.91, 1.768, 22.138], [10.16, 7.342, 23.953], [4.576, 9.818, 14.175], [9.998, 0.618, 16.114], [6.391, 8.458, 19.827], [8.408, 9.744, 21.941], [2.976, 8.68, 19.289], [1.468, 2.287, 15.32], [3.163, 5.563, 20.249], [8.444, 0.795, 18.279], [8.409, 7.019, 22.137], [8.454, 5.588, 18.254], [1.126, 6.19, 18.047], [4.704, 9.587, 19.882], [9.584, 7.16, 15.996], [7.108, 6.148, 12.162], [6.528, 1.427, 18.151], [6.659, 0.654, 22.428], [0.826, 9.32, 18.017], [3.583, 0.876, 16.265], [10.159, 9.783, 23.895], [1.411, 8.49, 23.525], [4.909, 9.741, 21.944], [1.411, 1.771, 22.138], [8.304, 9.886, 19.83], [10.136, 2.081, 17.61], [4.91, 4.492, 21.943], [6.66, 2.09, 23.954], [6.66, 9.781, 23.9], [4.91, 8.487, 23.527], [3.259, 0.526, 20.365], [8.409, 1.77, 22.137], [3.159, 0.654, 22.429], [4.974, 4.532, 19.671], [1.409, 7.02, 22.136], [6.984, 7.067, 18.51], [10.158, 5.905, 22.429], [4.91, 3.238, 23.527], [1.444, 1.43, 18.307], [1.209, 3.446, 12.397], [7.135, 10.073, 9.534], [9.689, 9.552, 14.16], [1.369, 4.619, 19.611], [3.895, 8.095, 16.697], [0.394, 5.239, 15.034], [4.751, 10.039, 12.249], [3.537, 4.184, 15.951], [0.464, 7.132, 14.239], [5.034, 6.011, 16.019], [2.13, 4.152, 14.182], [5.294, 5.83, 18.217], [5.006, 0.076, 18.21], [1.026, 0.363, 14.76], [10.177, 5.561, 20.325], [3.949, 6.258, 12.152], [3.214, 1.704, 12.204], [3.795, 3.251, 18.692], [6.986, 5.12, 15.692], [8.597, 8.465, 18.5], [8.507, 9.195, 16.406]]}, "notes_on_the_results": {"known_limit": "Where our DFT code holds a lanthanide's 4f shell in the core, it uses pslibrary's PAW files with an added f projector. That projector was set by agreement with VASP, so a repeat in VASP isn't wholly independent. "}, "run_times": ["melt and quench of 2 cells with the learned potential PET-MAD, 64 runs (166 atoms): 2,064 to 7,037 s each on 4 vCPUs (AMD EPYC, Intel Xeon).", "r²SCAN relaxation in our DFT code, 128 runs (166 atoms): 518 to 2,985 s each on 16 vCPUs (AMD EPYC, Intel Xeon).", "HSE06 single point in our DFT code, 4 runs (166 atoms): 875 to 1,582 s each on 16 vCPUs (AMD EPYC, Intel Xeon)."]}